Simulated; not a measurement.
{"formula": "La2YScBi4", "space_group": "P2/m", "property": "electric field gradients and quadrupole couplings", "method": {"name": "r²SCAN+rVV10", "program": "dft", "known_error": "In our tests on 74 crystals, 83 quadrupole couplings of various elements lay typically 10% from the measured ones, and within 25% four times in five, though small ones can be far off."}, "notes": ["The gradients are for atoms at rest. Vzz is the tensor's principal value of largest size. A coupling is the size of eQVzz/h, for the isotope's tabulated quadrupole moment Q (Stone, IAEA, INDC(NDS)-0833, 2021, and for Bi arXiv:2503.19488). A site's number counts its element's sites in the structure's order. The gradients are calculated with harder PAW data than usual, which can change the gradients at elements other than Bi by about a tenth.", "Spin–orbit coupling is left out, which can move the gradients at and beside Bi. In our tests it moved some heavy elements' by next to nothing, and Bi's in Bi₂Se₃ by over half."], "caution": "Some of these results are doubtful; see the notes after them.", "values": {"sites": {"La1": {"Vzz_1e21_V_per_m2": 1.0, "asymmetry": 0.09, "isotope": "139La", "quadrupole_coupling_size_MHz": 4.96, "highest_NQR_line_MHz": 1.06}, "La2": {"Vzz_1e21_V_per_m2": 0.95, "asymmetry": 0.07, "isotope": "139La", "quadrupole_coupling_size_MHz": 4.72, "highest_NQR_line_MHz": 1.01}, "Y": {"Vzz_1e21_V_per_m2": -0.28, "asymmetry": 0.47}, "Sc": {"Vzz_1e21_V_per_m2": 0.09, "asymmetry": 0.99, "isotope": "45Sc", "quadrupole_coupling_size_MHz": 0.48, "highest_NQR_line_MHz": 0.092}, "Bi1": {"Vzz_1e21_V_per_m2": 8.15, "asymmetry": 0.0, "Vzz_axis": "along its bonds to La and Sc", "isotope": "209Bi", "quadrupole_coupling_size_MHz": 83.1, "highest_NQR_line_MHz": 13.9}, "Bi2": {"Vzz_1e21_V_per_m2": -7.97, "asymmetry": 0.19, "Vzz_axis": "along its bonds to La and Y", "isotope": "209Bi", "quadrupole_coupling_size_MHz": 81.3, "highest_NQR_line_MHz": 13.5}}}, "structure": {"cell": {"a": 7.799, "b": 4.526, "c": 7.838, "beta": 109.6}, "sites": [["La", "1a", 0, 0, 0], ["La", "1f", 0, 0.5, 0.5], ["Y", "1e", 0.5, 0.5, 0], ["Sc", "1g", 0.5, 0, 0.5], ["Bi", "2m", 0.2676, 0, 0.7496], ["Bi", "2n", 0.2724, 0.5, 0.2637]], "relaxed_in": "r²SCAN+rVV10", "starting_structure": "a calculated one from the Alexandria database"}, "ground_state": {"method": "r²SCAN+rVV10", "program": "dft", "energy_above_hull_meV_per_atom": 25, "magnetic_order": "none"}, "notes_on_the_results": {"notes": ["By Löwdin's projections, Bi1's p orbital along the axis of Vzz holds 1.31 electrons, and the two across it 1.31 each on average; Bi2's p orbital along the axis of Vzz holds 1.32 electrons, and the two across it 1.31 each on average. These counts move charge from anions to cations, so they compare only between sites with like neighbours, and to about 0.03 electron. In our tests an imbalance of under 0.2 electron followed the gradient poorly.", "At La1, La2, Y and Sc, a coarser mesh of k-points may change the gradient by up to a quarter, or by 0.04 × 10²¹ V/m² where it is small.", "Where the asymmetry is near 1, Vzz's sign and axis say little.", "The remaining notes are on the crystal's structure and ground state.", "Spin–orbit coupling takes the ground state's density of states at the Fermi level from 0.12 to 0.16 per eV per atom."]}, "run_times": {"this_property": ["r²SCAN+rVV10 single point with electric field gradients, 2 runs (8 atoms, 800 eV cutoff): 57 s (686 k-points) and 2.0 min (1,458 k-points) on 16 vCPUs (AMD EPYC).", "r²SCAN+rVV10 single point (8 atoms, 336 k-points): 18 s on 16 vCPUs (AMD EPYC).", "Together these used 53 vCPU-minutes."]}}